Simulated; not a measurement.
{"formula": "V2O3", "space_group": "P1", "property": "band gap and magnetic moments under pressure", "method": {"name": "r²SCAN+U (U = 1 eV on V), from cells of slightly less and more volume with the shape and atoms relaxed, at 0 K", "program": "dft", "known_error": "In our tests of r²SCAN on nine mostly stiff crystals without moments, the gap's dE/d ln V was on average 1.0 eV from the measured one and its dE/dP 7 meV per GPa, though a soft crystal's error per GPa can be many times that, and those tests say nothing of a magnet's slopes."}, "notes": ["The remaining notes are on the crystal's structure and ground state.", "In our tests on oxides, the gap in r²SCAN with a U missed measured ones by 0.5 eV on average, and was about as often too wide as too narrow.", "r²SCAN+U can choose the wrong magnetic order, or give one to a crystal that really has none."], "caution": "Some of these results are doubtful; see the notes after them.", "values": {"gap_slope_with_pressure_meV_per_GPa": -1.5, "gap_slope_with_log_volume_eV": 0.32, "least_direct_gap_slope_with_log_volume_eV": null, "log_moment_slope_with_log_volume": 0.31, "hydrostatic_bulk_modulus_GPa": 216}, "measured": ["Measured on V2O3 (karelianite, corundum type, R-3c): bulk modulus 175 GPa (300 K).", "Measured on V2O3 (R-3c): bulk modulus 175 GPa (powder, X-ray diffraction under hydrostatic compression).", "Measured on V2O3 (R-3c): bulk modulus 197 GPa (powder, synchrotron X-ray diffraction in helium to 18.9 GPa)."], "structure": {"cell": {"a": 3.033, "b": 6.519, "c": 7.662, "alpha": 79.9, "beta": 89.86, "gamma": 76.57}, "sites": [["V", "1a", 0, 0, 0], ["V", "1a", 0.056, 0.8999, 0.6571], ["V", "1a", 0.3322, 0.3486, 0.6134], ["V", "1a", 0.377, 0.2486, 0.2712], ["V", "1a", 0.6352, 0.6873, 0.3154], ["V", "1a", 0.6982, 0.5614, 0.9532], ["O", "1a", 0.1529, 0.7013, 0.4759], ["O", "1a", 0.1603, 0.6262, 0.1341], ["O", "1a", 0.2273, 0.55, 0.7924], ["O", "1a", 0.4767, 0.0561, 0.5143], ["O", "1a", 0.5083, 0.9728, 0.1756], ["O", "1a", 0.568, 0.8711, 0.8594], ["O", "1a", 0.8156, 0.378, 0.4119], ["O", "1a", 0.8587, 0.2773, 0.0956], ["O", "1a", 0.9097, 0.1935, 0.7572]], "relaxed_in": "r²SCAN+U (U = 1 eV on V)", "starting_structure": "a calculated one from the Materials Project"}, "ground_state": {"method": "r²SCAN+U", "program": "dft", "energy_above_hull_meV_per_atom": 65, "band_gap_eV": 1.44, "magnetic_order": "antiferromagnetic"}, "notes_on_the_results": {"notes": ["With 2% less and more volume (steps of 0.02 in ln V), and the shape and atoms relaxed, in the same magnetic order, the pressure changes by +4.57 and −4.08 GPa, which is a bulk modulus of 216 GPa. Each 1% of volume changes a by 0.34%, b by 0.43% and c by 0.22%, and the angles too.", "The r²SCAN+U gap changes by −8 meV when squeezed and by +5 meV when stretched, so dE/d ln V is 0.32 eV and dE/dP is −1.5 meV per GPa.", "The least direct gap changes by −6 meV when squeezed and by −2 meV when stretched. Those make no single slope. The squeezed side alone gives a dE/d ln V of 0.31 eV and the stretched side −0.11, and neither counts as a result.", "The integral of the spin density's size, which is 0.79 μB per atom, changes by −0.62% when squeezed and by +0.61% when stretched, so d ln m/d ln V is 0.31.", "A slope of under 1 eV in the volume is within the method's error, so even its sign is unsure.", "The remaining notes are on the crystal's structure and ground state.", "The crystal's structure is within 0.1 Å of space group C2.", "The crystal lies 65 meV per atom above another structure of this formula, a measured one (COD 1532125) in space group C2/c."]}, "run_times": {"this_property": ["r²SCAN+U relaxation in a fixed cell, 11 runs (30 atoms, 144 k-points, spin-polarised): from 4.4 min to 10 min (both of those: 6 steps) on 16 vCPUs (Intel Xeon), summing to 79 min.", "r²SCAN+U single point with band energies, 3 runs (30 atoms, 144 k-points, bands at 95 k-points, spin-polarised): 86 s to 2.7 min each on 16 vCPUs (Intel Xeon), summing to 6.3 min.", "Together these used 23 vCPU-hours."]}}